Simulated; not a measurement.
{"formula": "Ge2OF5", "space_group": "C2/m", "property": "Seebeck coefficient against doping and temperature", "of": {"carriers": "electrons"}, "method": {"name": "Boltzmann equation at a constant relaxation time, on HSE06's bands with spin–orbit coupling, as our own script fitted them to its levels and r²SCAN's", "program": "The DFT code and BoltzTraP2 26.3.1", "known_error": "In our only tests with gaps over 1 eV in r²SCAN, on three oxides and TiCoSb, whose gaps reach 2.2 eV, it fell short of all 14 measured coefficients, typically by a third."}, "notes": ["BoltzTraP2 interpolated the bands from 301 k-points that symmetry leaves distinct, and misses further points near the edges by about 1 meV.", "Each mass is that of one parabolic band with as many electrons and the same conductivity or Seebeck coefficient.", "The values without an axis are for grains of all orientations side by side. In so low a symmetry the axes are the conductivity's principal ones, which are found anew at each doping and temperature.", "While one sign of carrier conducts, the coefficient depends on how the relaxation time changes with energy, and not on its length. The second set of values has scattering in proportion to the density of states, which in doped crystals missed measurements by more, nearly always falling short, and sometimes had the wrong sign.", "The highest power factor is sought among the dopings of 10¹⁷ to 10²¹ per cm³ that give the coefficient the carriers' own sign, and leave the Fermi level within 0.5 eV of the gap.", "Doping only moves the Fermi level in the static crystal's bands, which is crude at 10²¹ per cm³. Phonon drag and polarons are left out, and whether the crystal can be so doped or so heated isn't calculated.", "The remaining notes are on the crystal's structure and ground state.", "The gap of a halide in r²SCAN is typically 25 to 35% too narrow, by our tests."], "caution": "Some of these results are doubtful; see the notes after them.", "structure": {"cell": {"a": 8.509, "b": 6.208, "c": 7.698, "beta": 116.32}, "sites": [["Ge", "2a", 0, 0, 0], ["Ge", "2c", 0, 0, 0.5], ["Ge", "4i", 0.4726, 0, 0.1728], ["O", "4g", 0, 0.3064, 0], ["F", "4i", 0.1076, 0, 0.2548], ["F", "4i", 0.2173, 0, 0.9933], ["F", "4i", 0.3032, 0, 0.6531], ["F", "8j", 0.0838, 0.2977, 0.7024]], "relaxed_in": "r²SCAN", "starting_structure": "a guess, made by putting other elements into another crystal's structure, and relaxing or resizing it with learned potentials"}, "values": {"net_doping_per_cm3": [1e+18, 1e+19, 1e+20, 1e+21], "seebeck_coefficient_microvolt_per_K": {"300 K": [-419, -227, -77, null], "600 K": [-510, -314, -136, null], "900 K": [-564, -366, -180, null]}, "seebeck_coefficient_with_scattering_by_density_of_states_microvolt_per_K": {"300 K": [-369, -182, -49, null], "600 K": [-459, -264, -95, null], "900 K": [-510, -313, -131, null]}, "seebeck_coefficient_by_axis_microvolt_per_K": {"best conducting": {"300 K": [-420, -228, -78, null], "600 K": [-512, -316, -139, null], "900 K": [-568, -370, -185, null]}, "second": {"300 K": [-419, -227, -77, null], "600 K": [-510, -314, -137, null], "900 K": [-565, -368, -182, null]}, "third": {"300 K": [-418, -226, -74, null], "600 K": [-506, -310, -131, null], "900 K": [-554, -357, -169, null]}}, "conductivity_over_relaxation_time_1e18_per_ohm_m_s": {"300 K": [0.05, 0.5, 4.8, null], "600 K": [0.048, 0.48, 4.7, null], "900 K": [0.046, 0.46, 4.5, null]}, "conductivity_over_relaxation_time_by_axis_1e18_per_ohm_m_s": {"best conducting": {"300 K": [0.063, 0.62, 6.1, null], "600 K": [0.061, 0.61, 5.9, null], "900 K": [0.059, 0.59, 5.8, null]}, "second": {"300 K": [0.051, 0.51, 4.9, null], "600 K": [0.049, 0.49, 4.8, null], "900 K": [0.047, 0.47, 4.6, null]}, "third": {"300 K": [0.037, 0.37, 3.4, null], "600 K": [0.035, 0.35, 3.3, null], "900 K": [0.032, 0.32, 3.0, null]}}, "fermi_level_above_the_conduction_band_bottom_eV": {"300 K": [-0.06, 0.01, 0.13, null], "600 K": [-0.18, -0.05, 0.11, null], "900 K": [-0.32, -0.13, 0.08, null]}, "conductivity_mass_in_electron_masses": {"300 K": [0.56, 0.56, 0.59, null], "600 K": [0.58, 0.58, 0.61, null], "900 K": [0.61, 0.61, 0.63, null]}, "seebeck_mass_in_electron_masses": {"300 K": [0.56, 0.56, 0.57, null], "600 K": [0.57, 0.57, 0.58, null], "900 K": [0.57, 0.57, 0.58, null]}, "highest_power_factor_over_relaxation_time_1e10_W_per_m_K2_s": {"300 K": 3.2, "600 K": 8.7, "900 K": 15}, "doping_at_that_power_factor_per_cm3": {"300 K": 4e+19, "600 K": 1e+20, "900 K": 2e+20}, "seebeck_coefficient_at_that_power_factor_microvolt_per_K": {"300 K": -129, "600 K": -136, "900 K": -142}, "gap_of_these_bands_eV": 5.18}, "ground_state": {"method": "r²SCAN", "program": "dft", "energy_above_hull_meV_per_atom": 0, "magnetic_order": "none"}, "notes_on_the_results": {"notes": ["The bands are r²SCAN's, corrected by a fit to HSE06's own levels at 54 k-points. Near the edges the fit misses a point that is left out of it by about 7 meV, on average.", "The bands have a gap of 5.18 eV, against a gap of 4.24 eV in r²SCAN with spin–orbit coupling.", "Within 0.3 eV of their bottom, the conduction bands have minima at the zone-boundary point k = (0, 0, 0.5) (one valley). Here k is in the reciprocal axes of the conventional cell. Valleys with a barrier of under 15 meV between them count as one.", "A null Seebeck coefficient at one doping is where the Fermi level would lie over 0.5 eV beyond the gap, which wasn't calculated."]}, "run_times": {"this_property": ["r²SCAN+SOC single point with band energies, 7 runs (16 atoms, 63 k-points): from 18 s (bands at 14 k-points) to 35 s (bands at 81 k-points) on 16 vCPUs (Intel Xeon), summing to 3.0 min.", "Gaussian-process model of a hybrid's correction to the bands, 4 runs: 1 to 2 s each on 4 vCPUs (AMD EPYC), summing to 5 s.", "HSE06+SOC single point with band energies, 4 runs (16 atoms, 30 k-points, light settings): from 2.2 min to 4.2 min (both of those: bands at 12 k-points) on 16 vCPUs (Intel Xeon), summing to 11 min.", "BoltzTraP2, band interpolation and Boltzmann transport (16 atoms, 3 bands, 301 irreducible k-points): 5 s on 4 vCPUs (AMD EPYC).", "BoltzTraP2, band interpolation and search for valleys (16 atoms, 3 bands, 301 irreducible k-points): 4 s on 4 vCPUs (AMD EPYC).", "Together these used 3.7 vCPU-hours."]}}